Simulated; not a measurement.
{"formula": "Ge2Te3", "space_group": "P-31m", "property": "vacancy", "of": {"defect": "Te vacancy", "charge": 0}, "method": {"name": "r²SCAN+rVV10 supercell, relaxed in a fixed cell", "program": "dft", "known_error": "In 25 pure metals the vacancy's energy was 0.3 eV from the measured one on average and up to 1.1 eV off; no alloy or metallic compound was checked, and of magnetic compounds only two oxides, whose O vacancies were 0.3 and 0.9 eV too high."}, "notes": ["It is in a supercell of 60 atoms that repeats every 12.0 Å.", "Its cell was run without spin, so no moment was looked for.", "The values leave out spin–orbit coupling."], "caution": "Some of these results are doubtful; see the notes after them.", "values": {"formation_energy_with_its_atom_put_in_its_element_eV": 0.92, "the_same_with_no_atom_moved_eV": 1.41, "element_as": "trigonal Te (space group P3_121)", "change_of_net_moment_muB": null}, "structure": {"cell": {"a": 6.936, "c": 7.08}, "sites": [["Ge", "2c", "1/3", "2/3", 0], ["Ge", "2e", 0, 0, 0.1705], ["Te", "6k", 0.358, 0, 0.2683]], "relaxed_in": "r²SCAN+rVV10", "starting_structure": "a calculated one from the Alexandria database"}, "ground_state": {"method": "r²SCAN+rVV10", "program": "dft", "energy_above_hull_meV_per_atom": 19, "magnetic_order": "none"}, "notes_on_the_results": {"notes": ["Relaxing moves the nearest atoms: 3 Ge by between 0.60 Å inwards and 0.24 Å outwards.", "A learned potential (PET-OMat) gave DFT its first guess. It also pushed the atoms around this vacancy to look for other minima, and the lowest that it reached in that way led DFT to a higher form. From the undistorted crystal, DFT reached the same energy. Also relaxed: the same site from a pushed guess, 0.70 eV higher (its largest move is Te's 1.89 Å and its shortest new contact is Te–Te at 3.15 Å). That comparison is only on the relaxation's coarser k-points.", "The crystal lies above a mixture that has elemental Te, so Te's chemical potential in it may be above the element's, which would raise the energy by as much."]}, "run_times": {"this_property": ["The learned potential PET-OMat, relaxations of a supercell with a vacancy (59 atoms, 1 defect position): 59 s on 16 vCPUs (AMD EPYC).", "r²SCAN+rVV10 relaxation in a fixed cell, 4 runs (18 k-points): from 87 s (60 atoms, 5 steps) to 2.3 min (59 atoms, 9 steps) on 16 vCPUs (AMD EPYC), summing to 7.4 min.", "r²SCAN+rVV10 single point, 3 runs: from 6 s (10 atoms, 600 k-points) to 3.7 min (59 atoms, 100 k-points) on 16 vCPUs (AMD EPYC), summing to 4.8 min.", "r²SCAN+rVV10 single point (10 atoms, 108 k-points): 12 s on 4 vCPUs (AMD EPYC).", "Together these used 3.5 vCPU-hours.", "Its runs, timed or not, include those on the perfect crystal, but not any shared ones behind its element's energy."]}}